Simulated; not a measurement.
{"formula": "Y2FeNi9", "space_group": "Cmmm", "property": "magnetic ground state among collinear orders", "method": {"name": "r²SCAN", "program": "dft", "known_error": "On metals of V to Ni other than oxides and halides in our tests, it told rightly whether a magnet has a net moment or is an antiferromagnet in 82 of 96, made strong magnets' net moments 14% too large on average, and gave moments to 13 of 22 that have no magnetic order. Its competing phases and elements may have used any of our builds. Put on one zero, their energies agreed within 0.13 meV per atom in nine of ten, but about one magnetic run in fifty ended in another state."}, "notes": ["The moments are spins alone, and a site's is that within a sphere whose radius is about 0.4 of its atom's shortest bond.", "A label such as Ni1 counts that element's sites, in the structure's order.", "Moments that are too large can reverse the polarisation's sign, as they do in iron.", "r²SCAN puts the magnetic metals Cr, Fe and Co too low in energy beside many of their compounds, so one that has been made can seem unstable, most of all where that element is among its competing phases.", "In our tests r²SCAN made most magnetic metals' net moments too large, a few by over half. A weak moment can be several times too large, and even a large one may not be real."], "caution": "Some of these results are doubtful; see the notes after them.", "structure": {"cell": {"a": 4.914, "b": 8.332, "c": 7.872}, "sites": [["Y", "4k", 0, 0, 0.2563], ["Fe", "2b", 0.5, 0, 0], ["Ni", "2c", 0.5, 0, 0.5], ["Ni", "4e", 0.25, 0.25, 0], ["Ni", "4f", 0.25, 0.25, 0.5], ["Ni", "8n", 0, 0.3351, 0.2501]], "relaxed_in": "r²SCAN", "starting_structure": "a guess, made by putting other elements into another crystal's structure, and relaxing or resizing it with learned potentials"}, "values": {"magnetic_order": "ferromagnetic", "kind_of_order_is_decided_in_this_method": true, "net_moment_μB_per_formula_unit": 6.14, "magnetisation_T": 0.44, "site_moments_μB": {"Y": -0.11, "Fe": 2.98, "Ni1": 0.49, "Ni2": 0.59, "Ni3": 0.42, "Ni4": 0.44}, "spin_polarisation_at_fermi_level_percent": -51, "list_of_orders": [{"order": "parallel spins", "energy_meV_per_magnetic_atom": 0}, {"order": "spins opposed in none of the Fe–Fe pairs at 4.84 Å and half at 7.87 Å", "energy_meV_per_magnetic_atom": 16.8}, {"order": "spins opposed in none of the Fe–Fe pairs at 4.84 Å and all at 7.87 Å", "energy_meV_per_magnetic_atom": 35}, {"order": "spins opposed in half of the Fe–Fe pairs at 4.84 Å and all at 7.87 Å", "energy_meV_per_magnetic_atom": 85}, {"order": "spins opposed in all of the Fe–Fe pairs at 4.84 Å and all at 7.87 Å", "energy_meV_per_magnetic_atom": 105}]}, "ground_state": {"method": "r²SCAN", "program": "dft", "energy_above_hull_meV_per_atom": 4}, "notes_on_the_results": {"notes": ["By their coarse meshes of k-points, the list's energies can be several meV off.", "The polarisation is averaged over about 0.1 eV, and is negative since it favours the minority spin.", "This is the lowest state found from nine collinear starts. The list's distances and energies, per magnetic atom, are from rougher runs with fewer k-points, on the structure relaxed from parallel spins. With the two compared states relaxed and with the full k-points, the best other state of short period (spins opposed in none of the pairs at 4.84 Å and all at 7.87 Å) lies 32 meV per magnetic atom higher. An order that turns over less often, as with two layers up and two down, or unevenly, as with one spin in four, lies closer to parallel spins, at +16.8 meV per magnetic atom in the rougher runs, but isn't counted as the best other state. The list leaves out further states, from +85 up. The atoms that count as magnetic here are all of the Fe and 2/9 of the Ni."]}}